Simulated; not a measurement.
{"formula": "YHfAg4", "space_group": "P4/mmm", "property": "orbital make-up of the electronic states", "method": {"name": "r²SCAN, with Löwdin's projections of the states", "program": "our DFT code", "known_error": "In our tests on 61 crystals, our DFT code and VASP agreed within 0.05 eV on a centre and 1 point on a share nine times in ten, but another choice of orbitals often changes a share by 10 to 60% of itself, and typically moves a centre by 0.1 eV, or by 0.3 for an early metal's d and 0.7 for a metal's p."}, "notes": ["Our DFT code projects the states on free atoms' orbitals, made orthogonal by Löwdin's method, and our own script averages over energy, so counts and shares are approximate.", "A shell's centre is the mean energy of the middle 80% of its filled states, over all its element's atoms, and its marks are the means around their 10% and 90% points. Its count includes its share of the bonds, so a formally empty shell has one too.", "Energies are from the Fermi level, and states are counted down to −12 eV, or −17 for Y 4d and Hf 5d. A shell may have gaps between its marks, so its centre is a mean and needn't be a level. Weight in a distant band can pull a mark far out, and the centre too.", "Densities of states are of both spins, and are converged to about 5%, except beside narrow peaks and in dips. Those at the Fermi level are averaged over about 0.1 eV, so beside a steep edge they take in its tail.", "The rest of the states lies in shells that aren't named, such as most elements' outer s, or in no orbital, as between the atoms. Most metals' empty p shells aren't projected on, so their neighbours' counts and shares take in part of that weight.", "The d shell of Y is wide enough to take in part of the neighbours' states, so its weight in the filled states and at the Fermi level can be too high.", "These states are calculated without spin–orbit coupling, which would split Hf 5d."], "caution": "The crystal's structure or ground state is in some doubt; see the notes after the results.", "structure": {"cell": {"a": 3.598, "c": 9.138}, "sites": [["Y", "1a", 0, 0, 0], ["Hf", "1d", 0.5, 0.5, 0.5], ["Ag", "2g", 0, 0, 0.3382], ["Ag", "2h", 0.5, 0.5, 0.1827]], "relaxed_in": "r²SCAN", "starting_structure": "a calculated one from the Open Quantum Materials Database"}, "values": {"filled_shells": {"Y 4d": {"electrons_per_atom": 2.3, "centre_eV": -2.26, "lower_mark_eV": -5.8, "upper_mark_eV": -0.4}, "Hf 5d": {"electrons_per_atom": 3.2, "centre_eV": -2.28, "lower_mark_eV": -6.1, "upper_mark_eV": -0.2}, "Ag 4d": {"electrons_per_atom": 9.7, "centre_eV": -5.38, "lower_mark_eV": -6.2, "upper_mark_eV": -4.4}}, "states_at_the_fermi_level_per_eV_per_atom": 0.3, "mean_states_per_eV_per_atom_in_ranges_from_the_fermi_level": {"−1.5 to 0 eV": 0.46, "−0.3 to 0 eV": 0.53, "0 to 0.3 eV": 0.21, "0 to 1.5 eV": 0.55}, "shares_at_the_fermi_level_percent": {"Hf 5d": 43, "Y 4d": 22, "Ag 4d": 6, "the rest": 29}, "states_at_the_fermi_level_per_eV_per_atom_of_its_element": {"Y 4d": 0.39, "Hf 5d": 0.78, "Ag 4d": 0.029}}, "ground_state": {"method": "r²SCAN", "program": "our DFT code", "energy_above_hull_meV_per_atom": 66, "magnetic_order": "antiferromagnetic", "kind_of_order_is_decided_in_this_method": false}, "notes_on_the_results": {"notes": ["Within 1.5 eV of the Fermi level the density of states, per eV and atom and averaged over about 0.1 eV, is highest (1.12) at +1.40 eV. Within 1.5 eV of the Fermi level it is lowest (0.20) at +0.15 eV.", "The remaining notes are on the crystal's structure and ground state.", "The magnetic order is undecided, since the lowest states are too close to rank with confidence. DFT often gives a metal weak moments that the real one lacks, so this one's may not be real."]}, "run_times": {"this_property": ["Our DFT code, r²SCAN single point with density of states (12 atoms, 300 k-points, 1,296-point k-mesh for the density of states, spin-polarised): 88 s on 16 vCPUs (AMD EPYC)."]}}